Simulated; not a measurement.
{"formula": "GdFe2B2", "space_group": "I4/mmm", "property": "relaxed structure and formation energy", "method": {"name": "r²SCAN", "program": "dft", "known_error": "On magnetic metals in our tests, it missed measured formation enthalpies by 0.08 eV per atom and volumes by 2% on average. Its competing phases and elements may have used one too. Put on one zero, their energies agreed within 0.13 meV per atom in nine of ten, but about one magnetic run in fifty ended in another state."}, "notes": ["A learned potential took the relaxation's first steps, and DFT finished it. No distortion of lower symmetry was looked for, except any that an order of spins or orbitals brings, so the crystal may be unstable against one.", "The hull is built from a list of measured and predicted phases of these elements, in the same method. Most of those were relaxed by a learned potential and then loosely by DFT, which in a few left the potential's cell as it was.", "In our tests the cohesive energies of 22 transition metals missed by 0.4 eV per atom on average, and a compound carries its elements' errors in proportion.", "The states at the Fermi level are averaged over about 0.1 eV.", "r²SCAN puts the magnetic metals Cr, Fe and Co too low in energy beside many of their compounds, so one that has been made can seem unstable, most of all where that element is among its competing phases. In our tests, the formation energies of CoSb, Co₂P, Zr₂Co, HfCo₂, FeGe, FeSi and Cr₃Si lay about 0.1 to 0.2 eV per atom above measured ones, but those of Pt's alloys with Cr or Fe (CrPt₃, FePt, FePt₃ and Fe₃Pt) lay about as far below.", "r²SCAN can give a metal moments that are too large, or that the real one lacks, and can choose the wrong order."], "caution": "Some of these results are doubtful; see the notes after them.", "values": {"formation_energy_eV_per_atom": -0.303, "energy_above_hull_meV_per_atom": 48, "cohesive_energy_eV_per_atom": 5.45, "band_gap_eV": 0.0, "states_at_fermi_level_per_eV_per_atom": 0.33, "unenhanced_sommerfeld_coefficient_mJ_per_K2_per_mol_of_atoms": 0.77, "density_g_per_cm3": 7.85, "volume_Å3_per_atom": 12.29, "magnetic_order": "ferrimagnetic", "kind_of_order_is_decided_in_this_method": true, "net_moment_μB_per_formula_unit": 4.21, "dimensions_of_bonding": 3, "is_polar": false, "nearest_neighbours_Å": {"Fe–B": 2.06, "Gd–B": 2.84}, "neighbours": {"Gd": "8 B at 2.84 Å, 8 Fe at 3.09 Å and 4 Gd at 3.47 Å [GdB₈ cube; 2 more B at 3.67 Å]", "Fe": "4 B at 2.06 Å, 4 Fe at 2.45 Å and 4 Gd at 3.09 Å [FeB₄ tetrahedron, angles 107 to 114°]", "B": "4 Fe at 2.06 Å and 4 Gd at 2.84 Å"}, "lowest_mixture_of_other_formulas": [{"formula": "Gd2B5", "space_group": "P2_1/c", "share_of_atoms": 0.431, "formation_energy_eV_per_atom": -0.624, "structure_is_from": "the Materials Project"}, {"formula": "Fe", "share_of_atoms": 0.369}, {"formula": "Gd5Fe2B6", "space_group": "R-3m", "share_of_atoms": 0.2, "formation_energy_eV_per_atom": -0.412, "structure_is_by_analogy": true}], "energy_above_that_mixture_meV_per_atom": 48}, "structure": {"cell": {"a": 3.467, "c": 10.224}, "sites": [["Gd", "2a", 0, 0, 0], ["Fe", "4d", 0, 0.5, 0.25], ["B", "4e", 0, 0, 0.3593]], "relaxed_in": "r²SCAN", "before_relaxation": {"source": "a calculated one from the Open Quantum Materials Database", "space_group": "I4/mmm", "cell": {"a": 3.618, "c": 9.567}, "sites": [["Gd", "2a", 0, 0, 0], ["Fe", "4d", 0, 0.5, 0.25], ["B", "4e", 0, 0, 0.3387]]}}, "measured": ["Measured at an unlisted temperature: a = 3.558 Å and c = 9.507 Å (Dopovidi Akademii Nauk Ukrains'koi RSR, Seriya A: Fiziko-Matematichni Ta Tekhnichni Nauki 40, 950, 1978; COD 1510688). The relaxed volume is 2.1% larger. Only the cell is compared, since that entry's coordinates are uncertain."], "notes_on_the_results": {"notes": ["One compound that might be among its lowest competing phases, Gd₂Fe₇B₇ (from the Materials Project, space group Pccn, with 128 atoms in its primitive cell), went uncalculated, so the energy above the hull may be too low.", "The formation energy is relative to ferromagnetic hcp Gd, ferromagnetic bcc Fe and α-rhombohedral B.", "Learned potentials relaxed some other structures of this formula and put them higher, and DFT didn't calculate them, so one may still be lower."]}, "run_times": {"relaxation_and_ground_state": ["r²SCAN single point, 21 runs (spin-polarised): from 7 s (5 atoms, 147 k-points) to 26 s (10 atoms, 400 k-points, light settings) on 4 vCPUs (AMD EPYC), summing to 4.7 min.", "r²SCAN single point, 5 runs (10 atoms, spin-polarised, light settings): from 7 s to 12 s (both of those: 400 k-points) on 16 vCPUs, summing to 42 s.", "r²SCAN relaxation, 5 runs (spin-polarised): from 6 s (5 atoms, 800 k-points, 5 steps) to 21 s (10 atoms, 320 k-points, 7 steps) on 16 vCPUs (AMD EPYC), summing to 63 s.", "r²SCAN relaxation (5 atoms, 576 k-points, spin-polarised, 8 steps): 24 s on 4 vCPUs (AMD EPYC).", "r²SCAN single point, 2 runs (5 atoms, 800 k-points, spin-polarised, light settings): 45 to 46 s each on 4 vCPUs (AMD EPYC).", "r²SCAN relaxation (10 atoms, 288 k-points, spin-polarised, 18 steps): 5.5 min on 16 vCPUs (AMD EPYC).", "r²SCAN relaxation (5 atoms, 512 k-points, spin-polarised, 18 steps): 8.2 min on 4 vCPUs (AMD EPYC).", "r²SCAN single point with band energies (5 atoms, 1,600 k-points, bands at 348 k-points, spin-polarised): 12 s on 16 vCPUs (AMD EPYC).", "Together these used 3.0 vCPU-hours."]}}